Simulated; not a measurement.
{"series": "Core levels after adsorption of N2O on monoclinic ZrO₂(-111)", "what_changes": "how the surface is ended", "about": "These values are gathered from the members' own records, and the series may have further members that aren't given here. A pair of members is compared in the methods that have both. The methods disagree on it if two put it in opposite orders, each by more than any stated margin, and it's otherwise too close to tell if one is within that margin. Signs are counted likewise. A percentage is null where the mean size is within the margin. Agreement between methods doesn't show that they're right.", "quantities": [{"quantity": "O 1s binding energy from the clean face's vacuum level, in eV", "methods_and_checks": ["Plane-wave PAW DFT in VASP 6.6.1, as the difference of total energies with and without a core hole, corrected on a surface for the hole's periodic images. Each functional takes the same structure, which r²SCAN+rVV10 in our DFT code relaxed, mostly from a learned potential's proposal. Each element's binding energies are tied to one measured line, so the functionals' agreement on their size shows little, and it's their changes between members that test them. The runs have a frozen core, and on our test molecules r²SCAN's 2p shifts of Al, Si, P and S were on average 6 to 7% larger than all-electron PySCF's, by up to 0.6 eV, and some metals' were off by as large a share or more. A small shift whose initial- and final-state parts nearly cancel can be off by a larger one. A member with unlike atoms of an element gives the sort that its note names. Unless the quantity names an element, that atom can be of another element from one member to the next, as the one that binds comes first. Outside metals each face has its own zero, its vacuum level, so a change of binding energy between faces includes that of their potentials, and spectra wouldn't show it as it stands. Members can differ in their site and coverage, and their own records have the known errors."], "members": [{"member": "bare monoclinic ZrO₂(-111)", "note": "1s of O in N2O, bonded to N, and to Zr of the surface; its own record has a doubt; its sort is unchecked against measurements. Its energy was slow to settle, probably as electrons drifted into a level that the hole pulls down, so every functional's value may include some or all of that transfer.", "HSE06": 540.96, "PBEsol": 540.89}, {"member": "hydroxylated monoclinic ZrO₂(-111), with 4.5 bridging OH per nm²", "note": "1s of O in N2O, bonded to N, and to Zr of the surface; its own record has a doubt; its sort is unchecked against measurements. Its energy was slow to settle, probably as electrons drifted into a level that the hole pulls down, so every functional's value may include some or all of that transfer.", "r²SCAN": 540.52, "HSE06": 540.51, "PBEsol": 540.41}]}, {"quantity": "shift from free N2O's O bonded to N, in eV", "methods_and_checks": ["Plane-wave PAW DFT in VASP 6.6.1, as the difference of total energies with and without a core hole, corrected on a surface for the hole's periodic images. Each functional takes the same structure, which r²SCAN+rVV10 in our DFT code relaxed, mostly from a learned potential's proposal. Each element's binding energies are tied to one measured line, so the functionals' agreement on their size shows little, and it's their changes between members that test them. The runs have a frozen core, and on our test molecules r²SCAN's 2p shifts of Al, Si, P and S were on average 6 to 7% larger than all-electron PySCF's, by up to 0.6 eV, and some metals' were off by as large a share or more. A small shift whose initial- and final-state parts nearly cancel can be off by a larger one. A member with unlike atoms of an element gives the sort that its note names. Unless the quantity names an element, that atom can be of another element from one member to the next, as the one that binds comes first. Outside metals each face has its own zero, its vacuum level, so a change of binding energy between faces includes that of their potentials, and spectra wouldn't show it as it stands. Members can differ in their site and coverage, and their own records have the known errors."], "members": [{"member": "bare monoclinic ZrO₂(-111)", "note": "1s of O in N2O, bonded to N, and to Zr of the surface; counted from free N2O's O bonded to N; its own record has a doubt; its sort is unchecked against measurements. Its energy was slow to settle, probably as electrons drifted into a level that the hole pulls down, so every functional's value may include some or all of that transfer.", "HSE06": -0.73, "PBEsol": -0.93}, {"member": "hydroxylated monoclinic ZrO₂(-111), with 4.5 bridging OH per nm²", "note": "1s of O in N2O, bonded to N, and to Zr of the surface; counted from free N2O's O bonded to N; its own record has a doubt; its sort is unchecked against measurements. Its energy was slow to settle, probably as electrons drifted into a level that the hole pulls down, so every functional's value may include some or all of that transfer.", "r²SCAN": -1.28, "HSE06": -1.17, "PBEsol": -1.41}]}, {"quantity": "shift from free N2O's N bonded to N, in eV", "methods_and_checks": ["Plane-wave PAW DFT in VASP 6.6.1, as the difference of total energies with and without a core hole, corrected on a surface for the hole's periodic images. Each functional takes the same structure, which r²SCAN+rVV10 in our DFT code relaxed, mostly from a learned potential's proposal. Each element's binding energies are tied to one measured line, so the functionals' agreement on their size shows little, and it's their changes between members that test them. The runs have a frozen core, and on our test molecules r²SCAN's 2p shifts of Al, Si, P and S were on average 6 to 7% larger than all-electron PySCF's, by up to 0.6 eV, and some metals' were off by as large a share or more. A small shift whose initial- and final-state parts nearly cancel can be off by a larger one. A member with unlike atoms of an element gives the sort that its note names. Unless the quantity names an element, that atom can be of another element from one member to the next, as the one that binds comes first. Outside metals each face has its own zero, its vacuum level, so a change of binding energy between faces includes that of their potentials, and spectra wouldn't show it as it stands. Members can differ in their site and coverage, and their own records have the known errors."], "members": [{"member": "bare monoclinic ZrO₂(-111)", "note": "1s of N in N2O, bonded to N; counted from free N2O's N bonded to N; its own record has a doubt; its sort is unchecked against measurements. Its energy was slow to settle, probably as electrons drifted into a level that the hole pulls down, so every functional's value may include some or all of that transfer.", "HSE06": -0.95, "PBEsol": -1.27}, {"member": "hydroxylated monoclinic ZrO₂(-111), with 4.5 bridging OH per nm²", "note": "1s of N in N2O, bonded to N; counted from free N2O's N bonded to N; its own record has a doubt; its sort is unchecked against measurements. Its energy was slow to settle, probably as electrons drifted into a level that the hole pulls down, so every functional's value may include some or all of that transfer.", "r²SCAN": -1.67, "HSE06": -1.4, "PBEsol": -1.7}]}, {"quantity": "shift from the substrate's own line, of a surface atom that the species has changed, in eV", "methods_and_checks": ["Plane-wave PAW DFT in VASP 6.6.1, as the difference of total energies with and without a core hole, corrected on a surface for the hole's periodic images. Each functional takes the same structure, which r²SCAN+rVV10 in our DFT code relaxed, mostly from a learned potential's proposal. Each element's binding energies are tied to one measured line, so the functionals' agreement on their size shows little, and it's their changes between members that test them. The runs have a frozen core, and on our test molecules r²SCAN's 2p shifts of Al, Si, P and S were on average 6 to 7% larger than all-electron PySCF's, by up to 0.6 eV, and some metals' were off by as large a share or more. A small shift whose initial- and final-state parts nearly cancel can be off by a larger one. A member with unlike atoms of an element gives the sort that its note names. Unless the quantity names an element, that atom can be of another element from one member to the next, as the one that binds comes first. Outside metals each face has its own zero, its vacuum level, so a change of binding energy between faces includes that of their potentials, and spectra wouldn't show it as it stands. Members can differ in their site and coverage, and their own records have the known errors."], "members": [{"member": "bare monoclinic ZrO₂(-111)", "note": "3d5/2 of surface Zr bonded to 6 O, and to O of the species; its sort is unchecked against measurements", "r²SCAN": 0.22, "HSE06": 0.24, "PBEsol": 0.21}, {"member": "hydroxylated monoclinic ZrO₂(-111), with 4.5 bridging OH per nm²", "note": "3d5/2 of surface Zr bonded to 6 O, and to O of the species; its sort is unchecked against measurements", "r²SCAN": -0.18, "HSE06": -0.19, "PBEsol": -0.15}], "agreement": {"margin": 0.1, "all methods": {"on_each_member's_sign": {"agree": 2, "disagree": 0}, "on_each_pair's_order": {"agree": 1, "disagree": 0}}, "HSE06 against r²SCAN": {"on_each_member's_sign": {"agree": 2, "disagree": 0}, "on_each_pair's_order": {"agree": 1, "disagree": 0}, "mean_difference": 0.005, "mean_absolute_difference_as_percent_of_the_mean_size": 7.5, "mean_absolute_difference_in_changes_between_members_as_percent_of_their_mean_size": 7.5}, "PBEsol against r²SCAN": {"on_each_member's_sign": {"agree": 2, "disagree": 0}, "on_each_pair's_order": {"agree": 1, "disagree": 0}, "mean_difference": 0.01, "mean_absolute_difference_as_percent_of_the_mean_size": 10.0, "mean_absolute_difference_in_changes_between_members_as_percent_of_their_mean_size": 10.0}}}]}